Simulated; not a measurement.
{"what": "the O 1s XPS line, atom by atom", "series": ["the O 1s line in this stack, by the atom's bonds and depth, with typical atoms of the commonest and the most unlike bondings"], "stack": "Si₂N₂O on Si(001)", "model": "The clean cell has 244 atoms and is 11.5 × 11.5 Å in the plane. It repeats 18 Å of Si and 10 Å of amorphous Si₂N₂O, with no vacuum. In the plane the Si has r²SCAN's lattice constant (a = 5.444 Å). The film is one small, fully bonded network of about 2.9 g/cm³, which stands in for the glass. The channel's atoms with one, two and three bonds to O or N number 2, 6 and 1 at interface 1, and 2, 6 and 1 at interface 2. The cell is one of 48 networks that were annealed by switching bonds under a model of springs, with eight H atoms on chosen sorts of site. The learned potential PET-MAD relaxed the lowest, and r²SCAN chose among eight for a low energy, a clean gap, a small field in the channel and a usual density. The first choice broke bonds as it aged, and this is a later one. The cell was aged until 47 anneals and pushes with PET-MAD proposed nothing that r²SCAN put 0.01 eV lower. r²SCAN then relaxed its atoms and its period. A real interface has many local structures, and this is only one.", "method": "XPS binding energies by ΔSCF in VASP 6.6.1, with plane waves to 420 eV and PAW potentials, in the screened hybrid HSE06, the meta-GGA r²SCAN and the GGA PBEsol, each self-consistent. A binding energy is the total energy with one core electron taken from one atom, less the ground state's, with the atoms held. The valence electrons relax about the hole. The hole is spherical and has no spin, and the other core electrons are frozen, so there are no multiplets, spin–orbit splittings, satellites or widths. The structures were relaxed beforehand in our DFT code's HSE06. The runs have the one k-point (¼, ¼, ¼). The electron leaves the cell, and the hole's periodic images are removed by this study's own solution of Komsa and Pasquarello's model, with the layers' calculated optical permittivities. That leaves a lone hole at its nearest interface, with the thick layer on each side going on for ever, and with any layer of under 8.5 Å between them as it is. No layer has free carriers. The PAW files are H, N, O and Si_GW. VASP's warning from BRMIX comes once, as a charged cell's run starts from neutral atoms' densities, and is harmless there. Where mixing didn't settle, a run went on by direct minimisation, and any error from FEXCP is that first try's.", "known_errors": "Against measurements, this study's HSE06 values (r²SCAN's at metals) were off on average by 0.32 eV (28.4%) in 55 shifts of atoms at interfaces or defects (with the right sign in 50 of the 51 of 0.3 eV or more), 0.33 eV (12.1%) in 16 shifts between layers (with the right sign in 16 of the 16 of 0.3 eV or more) and 0.42 eV (42% of a typical shift of 1 eV) in 38 lines counted from another element's or from a metal's Fermi level. Our marks are 25% with nine right signs in ten for each of the first two groups, and 0.5 eV for the third. By those, the first misses. Without GeO₂'s values, whose miss led us to change Ge's PAW file, the first group was 0.29 eV (26.6%) off, and the first misses. 49 more measured values have no calculated one. A measured peak's assignment to a bonding is itself often inferred, and some were measured on another shell, as Ga's and Ge's 3d. Of the shifts in the first two groups, O's 12 were 0.50 eV (32.1%) off. As a test of the frozen core, HSE06's shifts between gas molecules were set against all-electron ΔSCF in PySCF: O 1s was, on average over 15 shifts, 0.02 eV (1%) off. In r²SCAN, a cell of twice the area moved six shifts in three clean stacks by up to 0.04 eV (4% of a shift of 1 eV), and a 4 × 4 mesh of k-points by up to 0.01. A shift between two layers includes this model's interface dipole. Its error can only be judged from the band offsets, which have the functional's own error too.", "conventions": "A shift is positive where the binding energy is higher, and counts from a layer's mean line in the clean stack: O 1s from that of the amorphous Si₂N₂O. A mean line is that of the layer's regular inner atoms, with their mean initial state and the mean screening of up to three of them. A shift's initial-state part is that of the core's Kohn–Sham level in the ground state, and its final-state part is the rest, which comes from how the hole is screened. Each binding energy is calculated as a difference from the same line in a gas, and put on an absolute scale by the measured O 1s at 539.9 eV in H₂O (as given in Huang, J. Chem. Theory Comput., 20, 7990, 2024). A shift uses no measured value. The valence edge of Si is its bulk's, at the layer's middle in the clean stack, in each functional's own bands, and a crystal's includes spin–orbit coupling. Its distance from this cell's last filled level is our DFT code's, with r²SCAN's for PBEsol. A measurement from the Fermi level is higher by that level's height over the edge. An IAO charge is an atom's charge in our DFT code's intrinsic atomic orbitals, in HSE06, without the hole. Atoms keep their numbers in the clean stack. A depth counts from the plane that divides two layers, which an interface's own atoms can lie on either side of. Both interfaces are Si(001) under Si₂N₂O.", "mean_lines": [{"line": "O 1s", "layer": "amorphous Si₂N₂O", "inner_atoms": 5, "of_which_a_hole_counts_in_the_mean": 3, "shift_eV": "the zero", "O 1s binding energy from the valence edge of Si, eV": {"HSE06": 531.49, "r²SCAN": 531.83, "PBEsol": 531.99}, "standard_deviation_of_their_initial_state_shifts_in_PBEsol_eV": 0.11, "slope_of_the_layer's_initial_state_shifts_along_z_in_PBEsol_eV_per_nm": 0.22, "part of the line that is screening by the other layers, in the continuum model, eV": -0.15}], "atoms_with_a_hole": [{"atom": "O224", "place": "3.6 Å into the amorphous Si₂N₂O from interface 1", "bonds_angstrom": {"Si177": 1.629, "Si196": 1.646}, "bond_angles_degrees": [110], "iao_charge": -0.92, "O 1s shift, eV": {"HSE06": -0.12, "r²SCAN": -0.12, "PBEsol": -0.12}, "parts_of_PBEsol's_shift_eV": {"initial_state": -0.03, "final_state": -0.09}}, {"atom": "O228", "place": "4.6 Å into the amorphous Si₂N₂O from interface 1", "bonds_angstrom": {"Si186": 1.585, "Si219": 1.604}, "bond_angles_degrees": [149], "iao_charge": -0.93, "O 1s shift, eV": {"HSE06": -0.09, "r²SCAN": -0.08, "PBEsol": -0.07}, "parts_of_PBEsol's_shift_eV": {"initial_state": -0.13, "final_state": 0.06}}, {"atom": "O222", "place": "4.7 Å into the amorphous Si₂N₂O from interface 1", "bonds_angstrom": {"Si186": 1.594, "Si193": 1.62}, "bond_angles_degrees": [132], "iao_charge": -0.91, "O 1s shift, eV": {"HSE06": -0.01, "r²SCAN": -0.01, "PBEsol": 0.0}, "parts_of_PBEsol's_shift_eV": {"initial_state": -0.04, "final_state": 0.04}}, {"atom": "O233", "place": "0.6 Å into the amorphous Si₂N₂O from interface 2", "bonds_angstrom": {"Si187": 1.637, "Si5": 1.64}, "bond_angles_degrees": [131], "iao_charge": -0.89, "O 1s shift, eV": {"HSE06": -0.3, "r²SCAN": -0.31, "PBEsol": -0.3}, "parts_of_PBEsol's_shift_eV": {"initial_state": 0.23, "final_state": -0.53}}, {"atom": "O240", "place": "0.1 Å into the Si from interface 2", "bonds_angstrom": {"Si208": 1.608, "Si3": 1.655}, "bond_angles_degrees": [132], "iao_charge": -0.91, "O 1s shift, eV": {"HSE06": 0.22, "r²SCAN": 0.2, "PBEsol": 0.18}, "parts_of_PBEsol's_shift_eV": {"initial_state": 0.57, "final_state": -0.39}}], "agreement_of_the_functionals_on_those_shifts": {"margin": 0.1, "all methods": {"on_each_atom's_sign": {"agree": 3, "disagree": 0, "too_close_to_tell": 2}, "on_each_pair's_order": {"agree": 8, "disagree": 0, "too_close_to_tell": 2}}, "r²SCAN against HSE06": {"on_each_atom's_sign": {"agree": 3, "disagree": 0, "too_close_to_tell": 2}, "on_each_pair's_order": {"agree": 8, "disagree": 0, "too_close_to_tell": 2}, "mean_difference": -0.004, "mean_absolute_difference_as_percent_of_the_mean_size": 5.4, "mean_absolute_difference_in_changes_between_atoms_as_percent_of_their_mean_size": 6.1}, "PBEsol against HSE06": {"on_each_atom's_sign": {"agree": 3, "disagree": 0, "too_close_to_tell": 2}, "on_each_pair's_order": {"agree": 8, "disagree": 0, "too_close_to_tell": 2}, "mean_difference": -0.002, "mean_absolute_difference_as_percent_of_the_mean_size": 9.5, "mean_absolute_difference_in_changes_between_atoms_as_percent_of_their_mean_size": 11.3}}, "PBEsol's initial-state shifts of all the O atoms, with no hole": [{"layer": "amorphous Si₂N₂O", "bonded_to": "two Si", "atoms": 25, "mean_eV": 0.27, "range_eV": [-0.25, 0.68]}], "median minutes for one hole on 32 CPUs, with each functional starting from the last one's orbitals": {"PBEsol": 2.6, "r²SCAN": 3.8, "HSE06": 15.6}, "run_times": ["single points of the ground state in VASP, in PBEsol, then r²SCAN, then HSE06 (244 atoms): 2,031 s on 32 vCPUs (AMD EPYC).", "single points with a core hole in VASP, in PBEsol, then r²SCAN, then HSE06, 5 runs (244 atoms): 1,177 to 1,900 s each on 32 vCPUs (AMD EPYC, Intel Xeon)."]}